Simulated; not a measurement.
{"material": "Sr", "space_group": "P6_3/mmc (194)", "method": "Plane-wave PAW DFT in our DFT code, on a perfect, fully ordered crystal, which may really be disordered, or stable only at another pressure or temperature. The main method, r²SCAN, relaxed it at 0 K within its space group, and searched its primitive cell for a lower electronic or magnetic state. Its Fermi surface is in r²SCAN, PBEsol, LAK (the meta-GGA of Lebeda, Aschebrock and Kümmel), HSE06 and r²SCAN with spin–orbit coupling, all from that structure and any moments, with no further search. Spin–orbit coupling is left out unless it's named. The interpolated bands were cut into sheets at a row of energies, for a thermal mean at 295 K, and Chambers's formula was summed over the electrons' semiclassical orbits on them, without magnetic breakdown. Except in any section on phonons, the scattering isn't calculated. Every state is assumed to have either the same mean free path λ or the same relaxation time, whose size then cancels from the weak-field Hall coefficient. In PBEsol and r²SCAN with spin–orbit coupling the sheets are the program's coarser ones, since the run with the usual ones failed. The Hall tensors for assumed scattering in PBEsol and r²SCAN with spin–orbit coupling, at 295 K, and any bands' parts of them, come instead from further runs, in which our own code summed the weak-field limit of Chambers's formula over the sheets' triangles, with no orbits. Those sheets were cut at the usual accuracy, though in PBEsol and r²SCAN with spin–orbit coupling without the program's optional refinement.", "definitions": "The Hall tensor R is that of E = (R B) × J, and is negative for electrons. Its mean is a third of its trace. The Hall density is 1/|eR|, from that mean, and counts the carriers only for a single round pocket. ρλ is the resistivity times an equal path, and its mean is that of the mean conductivity. The Hall mobility is the size of the mean R over the mean resistivity, so in an anisotropic metal it mixes directions. It's left out where the anisotropy is extreme, or puts it above the mobility for every choice of axes. The ballistic conductance is per area of the named plane. x lies along a, y in the plane of a and b, and z at right angles to both.", "tests": "Our tests, as shares of a Hall tensor's largest component (or of 0.5e-10 m³/C, if that is more), for assumed scattering: in the main method, finer meshes and sheets moved about 4,000 metals' tensors at 0 K by a median 0.3%, about one in 100 by over 10%, and the worst by 56%. Our own sum over the triangles stands in for the orbits where the usual sheets failed, where ρλ differs over tenfold between directions, or where the tensors at 0 and 295 K lie very far apart. In PBEsol, VASP with BoltzTraP2 repeated 131 cells of up to 8 atoms within a median 2.5% for equal paths and 5% for equal times, though a tenth were over about 20% off, and the worst 73%. The finer settings moved the mean transverse magnetoresistance at 100 T nm by a median 0.3% of itself and up to 20%, where it's over 0.001%. HSE06's k-mesh is twice as coarse as the others', and neither it nor the phonons' meshes were tested.", "lab_check": "Our Hall coefficients missed their lab check, which was fixed beforehand for equal paths. In 16 nonmagnetic elements at room temperature, the main method's differed from the measured ones by a median 59%, and had the wrong sign in 5 of the 14 that aren't near zero. For equal times they differed by 41%, with one of those signs wrong and another value near zero, and with the phonons' own scattering by 24% (in 15), with none wrong. Most of the measurements were taken at second hand, and one doubtful one was left out.", "series": ["Elemental metals: Hall coefficients"], "doubts": ["Some of these results are doubtful; see the notes after them."], "with_the_phonons'_scattering": {"method": "The linearised Boltzmann equation was solved at 295 K, at each functional's own 0 K lattice and without spin–orbit coupling, with harmonic phonons and their couplings from density-functional perturbation theory. It leaves out thermal expansion, anharmonicity, defects and all other scattering. The mean free path is ρλ over the resistivity, averaged over three axes.", "doubts": ["Some of these results are doubtful; see the notes after them."], "by_method": {"r²SCAN": {"Hall_coefficient_1e-10_m3_C": {"field along a": 2.63, "field along c": 3.6, "mean": 2.95}, "resistivity_uohm_cm": {"along a": 12.2, "along c": 10.4, "mean": 11.6}, "mean_free_path_nm": 25.5, "Hall_mobility_cm2_V_s": 26.0, "cell_lengths_A": [4.306, 4.306, 7.115]}, "PBEsol": {"Hall_coefficient_1e-10_m3_C": {"field along a": 17.9, "field along c": 34.5, "mean": 23.4}, "resistivity_uohm_cm": {"along a": 27.2, "along c": 27.3, "mean": 27.2}, "mean_free_path_nm": 13.0, "Hall_mobility_cm2_V_s": 86.0, "cell_lengths_A": [4.191, 4.191, 6.882]}, "RPBE": {"Hall_coefficient_1e-10_m3_C": {"field along a": 4.71, "field along c": 9.67, "mean": 6.36}, "resistivity_uohm_cm": {"along a": 12.9, "along c": 11.6, "mean": 12.5}, "mean_free_path_nm": 25.2, "Hall_mobility_cm2_V_s": 51.0, "cell_lengths_A": [4.353, 4.353, 7.157]}}, "the_resistivity's_lab_check": "This method passed its lab check on elemental metals. At room temperature the main method differed from the measured phonon-limited resistivities of 7 nonmagnetic cubic metals by 8% on average (6 too low), and gave no value for one hexagonal one. In the one magnet, whose scattering by spins it leaves out, it was 55% too low. It differed from less certain values for Ru by 13% on average (all too low).", "notes_on_the_results": {"doubts": ["In PBEsol and RPBE the resistivity hadn't converged with the scattering's mesh."]}}, "Hall_coefficient_at_295_K_for_assumed_scattering_1e-10_m3_C": {"r²SCAN": {"equal_mean_free_paths": {"field along a": 6.06, "field along c": 21.3, "mean": 11.1}, "equal_relaxation_times": {"field along a": 1.09, "field along c": 14.5, "mean": 5.58}}, "PBEsol": {"equal_mean_free_paths": {"field along a": 5.46, "field along c": 33.5, "mean": 14.8}, "equal_relaxation_times": {"field along a": 7.11, "field along c": 34.8, "mean": 16.3}}, "LAK": {"equal_mean_free_paths": {"field along a": 6.67, "field along c": 18.6, "mean": 10.7}, "equal_relaxation_times": {"field along a": 0.081, "field along c": 13.2, "mean": 4.45}}, "HSE06": {"equal_mean_free_paths": {"field along a": 7.23, "field along c": 21.0, "mean": 11.8}, "equal_relaxation_times": {"field along a": 1.18, "field along c": 12.3, "mean": 4.89}}, "r²SCAN with spin–orbit coupling": {"equal_mean_free_paths": {"field along a": 6.05, "field along c": 22.8, "mean": 11.6}, "equal_relaxation_times": {"field along a": 1.3, "field along c": 16.6, "mean": 6.42}}}, "its_mean_for_equal_paths": {"sign": "All 5 methods with a value have it positive, though they share that assumption.", "range_across_methods_1e-10_m3_C": 4.1, "as_percent_of_their_mean_size": 34.0}, "from_that_mean": {"r²SCAN": {"sign": "as of holes", "Hall_density_1e22_per_cm3": 0.56, "Hall_density_per_atom": 0.32, "Hall_mobility_for_each_nm_of_path_cm2_V_s": 4.0}, "PBEsol": {"sign": "as of holes", "Hall_density_1e22_per_cm3": 0.422, "Hall_density_per_atom": 0.241, "Hall_mobility_for_each_nm_of_path_cm2_V_s": 4.98}, "LAK": {"sign": "as of holes", "Hall_density_1e22_per_cm3": 0.586, "Hall_density_per_atom": 0.335, "Hall_mobility_for_each_nm_of_path_cm2_V_s": 3.63}, "HSE06": {"sign": "as of holes", "Hall_density_1e22_per_cm3": 0.528, "Hall_density_per_atom": 0.301, "Hall_mobility_for_each_nm_of_path_cm2_V_s": 4.24}, "r²SCAN with spin–orbit coupling": {"sign": "as of holes", "Hall_density_1e22_per_cm3": 0.537, "Hall_density_per_atom": 0.307, "Hall_mobility_for_each_nm_of_path_cm2_V_s": 4.12}}, "by_band_in_r²SCAN_for_equal_paths": {"about": "The bands near the Fermi level, upwards in energy, but for those with next to no part. Two that a screw axis sticks together on a face of the zone count as one.", "bands": [{"percent_of_the_conductivity": 58.4, "part_of_the_mean_Hall_coefficient_1e-10_m3_C": 20.0}, {"percent_of_the_conductivity": 41.6, "part_of_the_mean_Hall_coefficient_1e-10_m3_C": -8.89}]}, "magnetoresistance": {"about": "The rise of the resistivity in a field, in % and to no finer than 0.001, for equal paths. It depends only on the field times the path. A mean is over fields and currents along x, y and z. These values have no lab check.", "transverse_mean": {"r²SCAN": {"100 T nm": 3.9, "1000 T nm": 90.0}, "PBEsol": {"100 T nm": 5.3, "1000 T nm": 100.0}, "LAK": {"100 T nm": 3.5, "1000 T nm": 87.0}, "HSE06": {"100 T nm": 3.8, "1000 T nm": 88.0}, "r²SCAN with spin–orbit coupling": {"100 T nm": 3.8, "1000 T nm": 88.0}}, "longitudinal_mean": {"r²SCAN": {"100 T nm": 1.5, "1000 T nm": 31.0}, "PBEsol": {"100 T nm": 1.6, "1000 T nm": 30.0}, "LAK": {"100 T nm": 1.5, "1000 T nm": 31.0}, "HSE06": {"100 T nm": 1.4, "1000 T nm": 32.0}, "r²SCAN with spin–orbit coupling": {"100 T nm": 1.4, "1000 T nm": 30.0}}, "in_r²SCAN_at_100_T_nm": {"field along x": {"current along x": 1.9, "current along y": 3.2, "current along z": 2.7}, "field along y": {"current along x": 3.2, "current along y": 1.8, "current along z": 2.7}, "field along z": {"current along x": 5.8, "current along y": 5.8, "current along z": 0.75}}}, "Fermi_surface": {"r²SCAN": {"rho_lambda_1e-16_ohm_m2": {"along a": 35.4, "along c": 19.5, "mean": 27.8}, "mean_speed_1e5_m_s": 4.7, "ballistic_conductance_1e15_S_m2": {"(0001)": 0.318, "(10-10)": 0.218, "(11-20)": 0.225, "(10-11)": 0.263}}, "PBEsol": {"rho_lambda_1e-16_ohm_m2": {"along a": 40.8, "along c": 19.3, "mean": 29.7}, "mean_speed_1e5_m_s": 3.77, "ballistic_conductance_1e15_S_m2": {"(0001)": 0.31, "(10-10)": 0.188, "(11-20)": 0.196, "(10-11)": 0.245}}, "LAK": {"rho_lambda_1e-16_ohm_m2": {"along a": 35.6, "along c": 21.8, "mean": 29.4}, "mean_speed_1e5_m_s": 4.84, "ballistic_conductance_1e15_S_m2": {"(0001)": 0.293, "(10-10)": 0.215, "(11-20)": 0.22, "(10-11)": 0.252}}, "HSE06": {"rho_lambda_1e-16_ohm_m2": {"along a": 35.5, "along c": 19.6, "mean": 27.9}, "mean_speed_1e5_m_s": 5.79, "ballistic_conductance_1e15_S_m2": {"(0001)": 0.317, "(10-10)": 0.219, "(11-20)": 0.226, "(10-11)": 0.261}}, "r²SCAN with spin–orbit coupling": {"rho_lambda_1e-16_ohm_m2": {"along a": 35.7, "along c": 19.9, "mean": 28.2}, "mean_speed_1e5_m_s": 4.63, "ballistic_conductance_1e15_S_m2": {"(0001)": 0.312, "(10-10)": 0.216, "(11-20)": 0.222, "(10-11)": 0.26}}}, "at_0_K": {"Hall_coefficient_1e-10_m3_C": {"r²SCAN": {"equal_mean_free_paths": {"field along a": 8.0, "field along c": 24.1, "mean": 13.4}, "equal_relaxation_times": {"field along a": 1.61, "field along c": 15.5, "mean": 6.23}}}, "largest_change_of_a_component_with_finer_meshes_and_sheets_in_r²SCAN": {"equal_mean_free_paths": {"1e-10_m3_C": 0.042, "percent_of_the_largest_component": 0.2}, "equal_relaxation_times": {"1e-10_m3_C": 0.064, "percent_of_the_largest_component": 0.4}}}, "copper_calculated_likewise": {"Hall_coefficient_at_295_K_1e-10_m3_C": {"with_the_phonons'_scattering": {"r²SCAN": -0.399, "PBEsol": -0.389, "RPBE": -0.477}, "equal_mean_free_paths": {"r²SCAN": -0.357, "PBEsol": -0.358, "LAK": -0.35, "HSE06": -0.375}, "equal_relaxation_times": {"r²SCAN": -0.452, "PBEsol": -0.453, "LAK": -0.444, "HSE06": -0.472}}, "transverse_magnetoresistance_at_100_T_nm_percent": {"r²SCAN": 0.027, "PBEsol": 0.027, "LAK": 0.027, "HSE06": 0.028}}, "structure_in_r²SCAN": {"conventional_cell": {"lengths_A": [4.3057, 4.3057, 7.1149], "angles_deg": [90.0, 90.0, 120.0]}, "primitive_vectors_A": [[4.3057, 0.0, 0.0], [-2.1528, 3.7288, 0.0], [0.0, 0.0, 7.1149]], "fractional_sites": [["Sr", 0.3333, 0.6667, 0.25], ["Sr", 0.6667, 0.3333, 0.75]]}, "notes_on_the_results": {"doubts": ["In r²SCAN the search found a spin-polarised state 47 meV an atom lower, with next to no net moment on any atom. It wasn't taken, so the values are those of the state without spin. r²SCAN tends to overstate metals' magnetism, so the real crystal may have no such state."]}, "run_times": ["r²SCAN relaxation of the crystal, with a search for lower electronic states, in our DFT code (2 atoms): 54 s on 32 vCPUs (AMD EPYC).", "r²SCAN Fermi sheets at 295 K, with their orbits in a magnetic field, in our DFT code (2 atoms): 360 s on 16 vCPUs (Intel Xeon).", "r²SCAN Fermi sheets at 0 K, with their orbits in a magnetic field, in our DFT code, 2 runs (2 atoms): 21 to 48 s each on 16 vCPUs (Intel Xeon).", "PBEsol Fermi sheets at 295 K, with their orbits in a magnetic field, in our DFT code, in which at least one calculation stopped for want of memory: 35 s on 16 vCPUs (Intel Xeon).", "PBEsol Fermi sheets at 295 K, with their orbits in a magnetic field, in our DFT code (2 atoms): 25 s on 16 vCPUs (Intel Xeon).", "LAK Fermi sheets at 295 K, with their orbits in a magnetic field, in our DFT code (2 atoms): 245 s on 16 vCPUs (Intel Xeon).", "HSE06 Fermi sheets at 295 K, with their orbits in a magnetic field, in our DFT code (2 atoms): 139 s on 16 vCPUs (Intel Xeon).", "r²SCAN with spin–orbit coupling Fermi sheets at 295 K, with their orbits in a magnetic field, in our DFT code, in which at least one calculation stopped for want of memory: 67 s on 16 vCPUs (Intel Xeon).", "r²SCAN with spin–orbit coupling Fermi sheets at 295 K, with their orbits in a magnetic field, in our DFT code (2 atoms): 27 s on 16 vCPUs (AMD EPYC).", "r²SCAN phonons and their Hall coefficient, in our DFT code (2 atoms): 303 s on 32 vCPUs (Intel Xeon).", "PBEsol relaxation of the crystal, with a search for lower electronic states, in our DFT code (2 atoms): 31 s on 32 vCPUs (AMD EPYC 9755).", "PBEsol phonons and their Hall coefficient, in our DFT code (2 atoms): 208 s on 32 vCPUs (AMD EPYC).", "RPBE relaxation of the crystal, with a search for lower electronic states, in our DFT code (2 atoms): 40 s on 32 vCPUs (AMD EPYC 9755).", "RPBE phonons and their Hall coefficient, in our DFT code (2 atoms): 313 s on 32 vCPUs (Intel Xeon).", "PBEsol Fermi sheets at 295 K, for the sum over their triangles, in our DFT code (2 atoms): 19 s on 16 vCPUs (Intel Xeon).", "r²SCAN with spin–orbit coupling Fermi sheets at 295 K, for the sum over their triangles, in our DFT code (2 atoms): 28 s on 16 vCPUs (AMD EPYC)."]}